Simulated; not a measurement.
{"formula": "YNi4Pd", "space_group": "F-43m", "property": "magnetocrystalline anisotropy and orbital moments", "method": {"name": "r²SCAN with spin–orbit coupling, by second variation with a local stand-in for r²SCAN's exchange–correlation kernel in the spins' response", "program": "dft", "known_error": "We haven't tested its orbital moments against measurements."}, "notes": ["Orbital moments are means over a site's atoms, within atomic spheres, in second variation, and positive where parallel to the atom's spin.", "The finest k-mesh has 512 points, with 57 empty bands and a smearing of 0.1 eV.", "The remaining notes are on the crystal's structure and ground state.", "r²SCAN can give a metal moments that are too large, or that the real one lacks, and can choose the wrong order."], "structure": {"cell": {"a": 6.88}, "sites": [["Y", "4a", 0, 0, 0], ["Ni", "16e", 0.6237, 0.6237, 0.6237], ["Pd", "4c", 0.25, 0.25, 0.25]], "relaxed_in": "r²SCAN", "starting_structure": "a calculated one from the Open Quantum Materials Database"}, "values": {"anisotropy_constant_MJ_per_m3": null, "spin_magnetisation_T": 0.28, "orbital_moments_μB": {"spins along a": {"Y": -0.003, "Ni": 0.045, "Pd": 0.017}}}, "ground_state": {"method": "r²SCAN", "program": "dft", "energy_above_hull_meV_per_atom": 84, "magnetic_order": "ferromagnetic"}, "notes_on_the_results": {"notes": ["Spin–orbit coupling is added to the collinear state by second variation. In r²SCAN the spin moments within atomic spheres are Y −0.06, Ni 0.53, Pd 0.08 μB.", "The crystal and its order are cubic, so to second order in the coupling no direction is favoured. The fourth-order constant that is left isn't calculated. In a metal it is usually some hundredths of a MJ/m³, but can be much more where an atom has a large orbital moment."]}, "run_times": {"this_property": ["r²SCAN single point with force-theorem magnetic anisotropy (6 atoms, 8×8×8 k-mesh, spin-polarised): 56 s on 4 vCPUs (Intel Xeon)."]}}